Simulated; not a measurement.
{"film": "amorphous Ga–Zn oxide (Ga:Zn = 2:1)", "defect": "one H in an oxygen vacancy", "series": "Single H atoms in oxygen vacancies in amorphous Ga–Zn oxide (Ga:Zn = 2:1), from site to site", "method": "Plane-wave PAW DFT in our DFT code, at the one k-point (¼, ¼, ¼) and at the film's own fixed lattice. r²SCAN found the structures, with the middle of a smooth cutoff at 330 eV in the searches and then at 540 eV. HSE06, DD-PBE0 and HISS are single points at those structures, at 510 eV. DD-PBE0 has 1/ε∞ = 0.313 of exact exchange, by the film's calculated ε∞, and HISS is a double range-separated hybrid. An even number of electrons was relaxed without spin, and then tested for a lower magnetic state in r²SCAN, but in the hybrids only at saddles with a narrow gap. \"HSE06, relaxed\" is no single point, but has each structure converged again in HSE06. At each charge DFT relaxed starting structures about the site, and for a full shell that stayed there a learned potential proposed more. The lowest form at the site was taken, which needn't be the lowest in the cell. Where hops were searched, it then settled, step by step, into any lower minimum that it reaches with its electrons kept, either over less than 0.2 eV or, if that minimum is no hop away, by a way no higher than its lowest hop. Values are for the settled form unless they say otherwise. Only forms with the H on metal were searched, and a hydroxyl beside trapped electrons may lie lower. Further electrons count as the defect's if a metal within 4.2 Å of the H has a good share of them, so their trap may be a new bond beside it. Some starts at −1 moved metals or an O by 1 to 3 Å to make room for one, and how fast such a form arises is unknown. The learned potential followed up only the first round of those starts, and only where that gave a new or lower form. A formation energy has the Fermi level at the conduction edge, counts O from ½O₂ and H from ½H₂ at rest, and has Kumagai and Oba's correction for a charge's images. A level (q/q′) is the Fermi level at which those charges tie. Levels are counted from the same method's conduction edge in the perfect cell, with its atoms at rest, so a negative one is in the gap and a positive one in the band. That edge is at Γ, from a 2×2×2 mesh. Electrons that spread over more than a quarter of the atoms are the band's, and give no value. Atoms' shares and charges, lengths and harmonic wavenumbers are r²SCAN's. A free energy adds the ideal gas and three modes for each atom that comes or goes, and no other change in the film's vibrations or edges. To see whether the glass itself had relaxed, each full shell's form was undone, with any missing O put back in the best of up to 25 holes. A form one hop away wasn't, and may include such a gain. It's the end of one of the lowest few hops, and others may end lower. In, Ga and Zn count as bonded to O within 2.65, 2.35 and 2.5 Å, and to H within 2.45, 2.2 and 2.25. A bond to O is broken or made if it passes that by 0.15 Å on both sides. Coordinates are in Å from the O, the vacant site, the H or the middle of two H.", "film's_making": "The film is modelled by 8 cubic, periodic and stoichiometric cells of 168 atoms, with no surface and no hydrogen of their own. A learned potential cooled each from a melt, at 10 K/ps from 1,900 to 700 K, at no pressure. r²SCAN relaxed the cells to zero pressure, though a cube keeps a shear stress of about 1 GPa, and aged them: it put a vacancy (neutral, and +2) or a proton at each O, or a hydride beside each metal atom, relaxed, undid that and relaxed again, and kept any form that was over 0.04 eV lower with no O–O or metal–metal bond. A wider search can still find lower ones. A sputtered or ALD film isn't made so, and its structure may differ.", "known_errors": "At 34 sites r²SCAN's search was repeated with twice the effort and another seed. Of their 60 forms, 49 kept their energy within 0.05 eV. Seven came out lower, by up to 0.4 eV (about 30% of r²SCAN's gap), and four higher, by up to 0.75. Forms in five compositions were relaxed again in cells eight times as large, in r²SCAN at the lower cutoff and with no new search. Some bare vacancies then gave their electrons to the band, and fell by 0.4 to 1.5 eV (30% of r²SCAN's gap or more), so the small cell can hold forms that a film wouldn't. They were all three neutral ones whose filled level lay within 0.3 eV of the conduction edge, three of 13 from there to 0.7, and seven of nine at +1 within 0.6, but none of 13 deeper forms. With electrons kept at the defect, 39 levels moved by 0.05 eV (root mean square; 4% of that gap), and 81 formation energies by 0.06, but 20 others, in which more than five atoms move over 0.5 Å, by 0.18 (15%). At the same structures, 16 r²SCAN levels differed in VASP by 0.04 eV, and 40 formation energies by 0.07 (root mean squares; 3 and 5% of the gap). From each method's conduction edge, 29 levels lay on average 0.57 eV higher in r²SCAN than in the RPA with G₀W₀'s edge, and 0.40 higher in HSE06 (19 and 14% of G₀W₀'s gap). DD-PBE0's and HISS's differed from the RPA's by 2 and 5% of it (root mean squares), though their gaps are 17% wider. Those tests were made before starts that rearrange the film were added at −1. With about twice the starts, that form's energy then stayed within 0.05 eV at 11 of 16 sites, fell at two, by up to 0.7 eV (about half of r²SCAN's gap), and rose at three, by up to 0.5. In cells eight times as large, 20 forms with two electrons trapped beside one H were relaxed again too. Five of the nine whose filled level lay over r²SCAN's conduction edge or within 0.3 eV of it gave them to the band, but none of 11 deeper ones. With their electrons kept, their levels moved by 0.05 eV (root mean square; 3% of r²SCAN's gap). ", "lab_check": "We found no measured thermodynamic level or formation energy of this defect in an amorphous film, so those and their trends with composition are unchecked. In crystalline ZnO, r²SCAN makes H on an O site a shallow donor, as is observed. Five of hydrogen's harmonic wavenumbers in crystalline ZnO and In₂O₃ were 5.3% from measured ones in r²SCAN (root mean square, with the stretches' anharmonicity taken out), which just misses our bar of 5%. This defect's two were 8% low and 5% high. HSE06's gap of amorphous InGaZnO₄ is 21% under measured ones, and DD-PBE0's and HISS's are 8 to 9% over.", "cell": {"atoms": "Ga48 Zn24 O96", "side_Å": 12.79, "film's_density_g/cm³": 5.08}, "site": "cell 5, site 118 (Ga2Zn2), an O that was chosen at random, apart from its cell's others", "that_O_in_the_perfect_film": {"its_metals_(and_how_many_O_each_has)": "Ga at 1.85 Å (4 O), Ga at 1.92 Å (5 O), Zn at 2.20 Å (6 O), Zn at 2.24 Å (4 O)", "Bader_charge_e": -1.31, "electron's_potential_energy_over_the_mean_at_O_eV": 0.17, "atoms_within_3.5_Å_xyz": "O 0.00 0.00 0.00; Ga -0.82 -0.25 1.64; Ga -1.62 -0.42 -0.95; Zn 0.68 2.04 -0.45; Zn 1.86 -0.53 -1.14; O -2.40 0.30 0.82; O 1.35 1.10 -2.03; Zn 0.80 -2.60 0.81; O -0.79 -0.83 -2.63; O 1.37 -2.38 -1.05; O -0.91 -2.10 1.93; O 2.27 1.49 1.36; O 1.85 -1.44 2.01; O -2.23 -2.13 -0.44; O -0.32 0.70 3.09; Ga 0.14 0.60 -3.32; O 0.29 3.15 1.27; Ga 3.09 -0.15 1.51; O -1.08 3.16 -0.94"}, "cell's_gap_eV": {"r²SCAN": 2.04, "HSE06": 3.27, "DD-PBE0": 4.62, "HISS": 4.23, "HSE06, relaxed": 3.29}, "calculated_static_permittivity_in_the_correction": 10.4, "charges": [{"charge": "+1", "starting_structures": "24", "hydrogen_is": "H on metal", "hydrogen": [{"nearest_O_Å": 2.487, "its_metals": "Ga at 1.60 Å (3 O)", "Bader_charge_e": -0.45}], "from_the_chosen_site_Å": 0.32, "film's_change": {"furthest_move": "O by 0.31 Å"}, "atoms_within_3.5_Å_xyz": "H 0.00 0.00 0.00; Ga -0.84 -0.08 1.35; Ga -1.98 -0.25 -1.23; Zn 1.97 -0.38 -1.43; O -2.37 0.60 0.44; O 1.07 1.18 -2.02; Zn 0.72 -2.41 0.64; Zn 0.62 2.49 -0.73; O -1.04 -1.90 1.71; O 1.27 -2.14 -1.24; O 1.75 -1.20 1.81; O -0.95 -0.62 -2.72; O 2.18 1.71 1.14; O -0.47 0.90 2.83; O -2.41 -1.94 -0.63; Ga 3.01 0.07 1.31", "H's_wavenumbers_cm⁻¹": [1796, 762, 595], "formation_energy_eV": {"r²SCAN": 3.8, "HSE06": 3.87, "DD-PBE0": 4.47, "HISS": 4.43, "HSE06, relaxed": 3.89}, "of_which_the_images'_correction_in_r²SCAN_eV": 0.15, "to_add_for_a_free_energy_eV": {"for its O, against 0.2 bar of O₂": {"100 °C": -0.39}, "for its H, against 0.05 bar of H₂": {"100 °C": 0.31}, "note": "Those two gases can't be in equilibrium together. In H₂, water sets a far lower potential for O, which wasn't calculated."}}, {"charge": "0", "starting_structures": "11, of which 7 gave electrons to the conduction band", "hydrogen_is": "H on metal", "hydrogen": [{"nearest_O_Å": 2.429, "its_metals": "Ga at 1.67 Å (4 O), Zn at 1.85 Å (4 O)", "Bader_charge_e": -0.45}], "trapped_electrons": {"of_the_highest_filled_level": "Ga with 3 O has 34% (and gains 0.54 e), Zn with 4 O has 4% (and gains 0.03 e)", "closest_of_those_metals": "Ga–Zn at 2.88 Å, against 2.98 in the perfect film"}, "from_the_chosen_site_Å": 1.39, "film's_change": {"furthest_move": "O by 0.67 Å", "move_over_0.5_Å": "1 O", "bonds_broken": "1 Zn–O", "bonds_made": "2 Zn–O"}, "trapped_electrons'_Kohn–Sham_level_eV": {"r²SCAN": -0.35, "HSE06": -0.96, "DD-PBE0": -2.12, "HISS": -1.54, "HSE06, relaxed": -0.98}, "formation_energy_eV": {"r²SCAN": 5.23, "HSE06": 5.14, "DD-PBE0": 5.25, "HISS": 5.54, "HSE06, relaxed": 5.14}}, {"charge": "−1", "starting_structures": "115, of which 41 gave electrons to the conduction band, 9 went to another place or bonding and 1 trapped their charge elsewhere in the film", "hydrogen_is": "H on metal", "hydrogen": [{"nearest_O_Å": 2.544, "its_metals": "Zn at 1.62 Å (3 O), Zn at 1.72 Å (3 O)", "Bader_charge_e": -0.46}], "trapped_electrons": {"of_the_highest_filled_level": "Ga with 3 O has 14% (and gains 0.71 e), Ga with 3 O has 12% (and gains 0.55 e)", "closest_of_those_metals": "Ga–Ga at 2.41 Å, against 2.72 in the perfect film"}, "from_the_chosen_site_Å": 1.49, "film's_change": {"furthest_move": "O by 1.43 Å", "move_over_0.5_Å": "4 O and 1 Ga", "bonds_broken": "1 Ga–O and 2 Zn–O", "bonds_made": "1 Ga–O and 2 Zn–O"}, "atoms_within_3.5_Å_xyz": "H 0.00 0.00 0.00; Zn -0.03 -1.13 1.16; Zn 1.23 0.53 -1.07; Ga -2.23 0.99 -0.68; O 0.80 -0.95 -2.22; O 1.25 -0.21 2.28; O 0.50 2.28 -1.61; O -1.73 -0.65 2.18; Ga -1.97 1.24 1.70; O -1.64 0.66 -2.40; Ga 2.31 1.14 1.61; O 2.92 0.85 -0.12; O -3.03 -0.70 -0.21; O 0.08 -3.04 0.80; O 1.48 2.77 1.41", "H's_wavenumbers_cm⁻¹": [1748, 918, 560], "trapped_electrons'_Kohn–Sham_level_eV": {"r²SCAN": -1.27, "HSE06": -2.11, "DD-PBE0": -3.33, "HISS": -2.82, "HSE06, relaxed": -2.01}, "formation_energy_eV": {"r²SCAN": 4.76, "HSE06": 4.39, "DD-PBE0": 3.97, "HISS": 4.46, "HSE06, relaxed": 4.37}, "of_which_the_images'_correction_in_r²SCAN_eV": 0.09, "to_add_for_a_free_energy_eV": {"for its O, against 0.2 bar of O₂": {"100 °C": -0.39}, "for its H, against 0.05 bar of H₂": {"100 °C": 0.31}, "note": "Those two gases can't be in equilibrium together. In H₂, water sets a far lower potential for O, which wasn't calculated."}}], "level_(+1/−1)_from_the_conduction_edge_eV": {"r²SCAN": 0.48, "HSE06": 0.26, "DD-PBE0": -0.25, "HISS": 0.02, "HSE06, relaxed": 0.24}, "stable_charge_at_the_conduction_edge,_before_any_hop": {"r²SCAN": "+1", "HSE06": "+1", "DD-PBE0": "−1", "HISS": "+1", "HSE06, relaxed": "+1"}, "those_methods_agree_on_it": false, "repeats": [{"method": "r²SCAN in VASP 6.6.1, with its usual PAW potentials (In_d, Ga_d, Zn, O and H), at 600 eV and at the same k-point and structures. Where a filled level lies within 0.5 eV of the conduction edge, the lower of a singlet and a triplet is taken. A charged cell's PBEsol start warns of BRMIX, as it begins from neutral atoms. The gases, the alignment, the gap and the edge are VASP's own, the last two from a run at Γ alone.", "cell's_gap_eV": 2.0, "formation_energy_by_charge_eV": {"+1": 3.87, "−1": 4.75}, "level_(+1/−1)_from_the_conduction_edge_eV": 0.44}], "notes": ["At charge 0, in r²SCAN, the highest filled level lies over the conduction edge or within 0.6 eV of it, so in a larger cell the band may take its electrons."], "note_on_the_runs": "A run of rough relaxations has up to four, with the time of all and the steps of the longest.", "run_times": ["rough r²SCAN relaxations of a search, in our DFT code, 73 runs (168 atoms): 62 to 2,680 s each on 4 vCPUs (AMD EPYC, AMD EPYC 9755, Intel Xeon).", "relaxations with a learned potential, and not DFT, 2 runs (168 atoms): 8 s each on one shared H100.", "r²SCAN relaxation and single point, in our DFT code, 5 runs (168 atoms): 229 to 490 s each on 8 vCPUs (AMD EPYC 9755, Intel Xeon).", "single points in HSE06, DD-PBE0, HISS, with the search for lower states, in our DFT code, 5 runs (168 atoms): 40 to 119 s each on one H100.", "HSE06 relaxation and single point, in our DFT code, 5 runs (168 atoms): 21 to 69 s each on one H100.", "r²SCAN force constants by finite differences, in our DFT code, 3 runs (168 atoms): 179 to 367 s each on 8 vCPUs (AMD EPYC, AMD EPYC 9755).", "the molecule O₂ in each method, in our DFT code (2 atoms): 43 s on one H200.", "the molecule H₂ in each method, in our DFT code (2 atoms): 56 s on one H200.", "single points in r²SCAN, HSE06, DD-PBE0, HISS, with the search for lower states, in our DFT code (168 atoms): 124 s on one H100.", "single points in HSE06, with the search for lower states, in our DFT code (168 atoms): 37 s on one H100."]}